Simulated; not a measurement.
{"formula": "BaRhIn3", "space_group": "Cmmm", "property": "relaxed structure and formation energy", "method": {"name": "r²SCAN", "program": "dft", "known_error": "On alloys and other crystals with few anions or none in our tests, it missed measured formation enthalpies by 0.05 eV per atom and volumes by 1.5% on average. Its competing phases and elements may have used any of our builds. Put on one zero, their energies agreed within 0.13 meV per atom in nine of ten, but about one magnetic run in fifty ended in another state."}, "notes": ["A learned potential took the relaxation's first steps, and DFT finished it. No distortion of lower symmetry was looked for, except any that an order of spins or orbitals brings, so the crystal may be unstable against one.", "The hull is built from a list of measured and predicted phases of these elements, in the same method. Most of those were relaxed by a learned potential and then loosely by DFT, which in a few left the potential's cell as it was.", "In our tests the cohesive energies of 22 transition metals missed by 0.4 eV per atom on average, and a compound carries its elements' errors in proportion.", "The states at the Fermi level are averaged over about 0.1 eV.", "A label such as In1 counts that element's sites, in the structure's order.", "The formation energy is relative to bcc Ba, fcc Rh and tetragonal In.", "Our list of phases has no other structure of this formula, so none was compared."], "structure": {"cell": {"a": 8.55, "b": 13.949, "c": 4.365}, "sites": [["Ba", "4i", 0, 0.2817, 0], ["Rh", "4g", 0.3055, 0, 0], ["In", "2a", 0, 0, 0], ["In", "2c", 0.5, 0, 0.5], ["In", "8q", 0.1926, 0.1154, 0.5]], "relaxed_in": "r²SCAN", "before_relaxation": {"source": "a calculated one from the Alexandria database", "space_group": "Cmmm", "cell": {"a": 8.634, "b": 13.859, "c": 4.42}, "sites": [["Ba", "4i", 0, 0.2819, 0], ["Rh", "4g", 0.3059, 0, 0], ["In", "2a", 0, 0, 0], ["In", "2c", 0.5, 0, 0.5], ["In", "8q", 0.1938, 0.1181, 0.5]]}}, "values": {"formation_energy_eV_per_atom": -0.543, "energy_above_hull_meV_per_atom": 56, "cohesive_energy_eV_per_atom": 3.48, "band_gap_eV": 0.0, "states_at_fermi_level_per_eV_per_atom": 0.43, "unenhanced_sommerfeld_coefficient_mJ_per_K2_per_mol_of_atoms": 1.01, "density_g_per_cm3": 7.46, "volume_Å3_per_atom": 26.03, "magnetic_order": "none", "dimensions_of_bonding": 3, "is_polar": false, "nearest_neighbours_Å": {"Rh–In": 2.61, "Ba–Rh": 3.47}, "neighbours": {"Ba": "2 Rh at 3.47 Å and 11 In at 3.59 to 3.93 Å", "Rh": "7 In (1 at 2.61, 2 at 2.74 and 4 at 2.88 Å), 1 Rh at 3.33 Å and 2 Ba at 3.47 Å", "In1": "2 Rh at 2.61 Å (180° apart), 8 In at 3.17 Å and 2 Ba at 3.93 Å", "In2": "4 Rh at 2.74 Å, 4 In at 3.08 Å and 4 Ba at 3.75 Å [icosahedron]", "In3": "2 Rh at 2.88 Å, 5 In at 3.08 to 3.29 Å and 4 Ba (2 at 3.59 and 2 at 3.71 Å)"}, "lowest_mixture_of_other_formulas": [{"formula": "BaIn2", "space_group": "Imma", "share_of_atoms": 0.6, "formation_energy_eV_per_atom": -0.655, "structure_is_from": "the Materials Project"}, {"formula": "RhIn", "space_group": "Pm-3m", "share_of_atoms": 0.4, "formation_energy_eV_per_atom": -0.515, "structure_is_from": "the Materials Project"}], "energy_above_that_mixture_meV_per_atom": 56}, "notes_on_the_results": {"notes": ["No lower state came from starting with parallel or opposed spins."]}, "run_times": {"relaxation_and_ground_state": ["The learned potential PET-MAD, first guess at the structure, which DFT may not use (10 atoms): 11 s on 4 vCPUs (AMD EPYC).", "r²SCAN single point, 7 runs (10 atoms): from 10 s (120 k-points, light settings) to 30 s (120 k-points, spin-polarised, light settings) on 4 vCPUs (AMD EPYC), summing to 2.3 min.", "r²SCAN single point, 4 runs (20 atoms, 64 k-points, spin-polarised, light settings): 15 to 19 s each on 16 vCPUs (AMD EPYC), summing to 66 s.", "r²SCAN relaxation, 2 runs (10 atoms, 5 steps): 11 s (144 k-points) and 18 s (360 k-points) on 16 vCPUs.", "r²SCAN single point with band energies (10 atoms, 180 k-points, bands at 163 k-points): 18 s on 16 vCPUs (AMD EPYC).", "Together these used 40 vCPU-minutes."]}}